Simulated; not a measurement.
{"material": "amorphous Zn₃₀In₂₆Sn₂₃Ga₂₁ oxide", "family": "amorphous oxide semiconductors", "design": {"base": "In", "second": "Zn", "second_percent": 30, "third": "Ga", "third_percent": 21, "fourth": "Sn", "fourth_percent": 23}, "nominal_atomic_percent": {"Ga": 8.52, "In": 10.55, "O": 59.43, "Sn": 9.33, "Zn": 12.17}, "method": "One cell of this glass, which learned potentials quenched from the melt and DFT then relaxed. One cell's values scatter about the glass's. Springs kept the hot anions from pairing. So fast a quench leaves more disorder than a real glass has, and the composition may really crystallise or unmix. VASP then calculated the cells in r²SCAN+rVV10 at one k-point, without spin. A cell counts as relaxed if no force is over 0.15 eV/Å. A learned potential proposes how the ions follow a strain or a field, and directions in which it slides are pinned. That can leave one cell's modulus a fifth too high. The moduli are Voigt's averages, an upper bound. Neighbours are counted within 1.32 times the cation's usual distance to its three nearest anions, and their means are over the cations. The mean bond length averages each kind of bond's median. The formation energy is from the elements' crystals and molecules, whose runs had their own cutoff and k-meshes, with no correction. The electrons' responses are plain r²SCAN's. ε∞ is from our DFT code, by perturbation theory on a 3×3×3 mesh, with the cells as VASP had relaxed them. The ions' part of κ is VASP's, with Born charges from a finite field at one k-point. The spectrum is VASP's, of independent electrons on a 3×3×3 mesh, with the empty bands raised by HSE06's shift. Tauc's line is fitted where α is 30,000 to 200,000 per cm, and no gap is given where it ends well below the cells' lowest transitions. The index is at 633 nm, from our DFT code's ε∞, with that spectrum's dispersion.", "check_against_measurements": {"summary": "Against measurements on dense films and bulk glasses of oxides and oxynitrides, this method's mean error, and its root-mean-square error in a change, were: density 1% low and 5% (45 cases); Young's modulus 18% low and 21% (29 cases); index 1% high and 3% (34 cases); dielectric constant κ 3% low and 37% (76 cases); Tauc gap 13% low and 23% (31 cases, and 1 with no value). Over amorphous materials of all sorts, they were 1% high and 2% for 50 bond lengths, and 1% high and 13% for 53 coordination numbers. No formation energy or thermal conductivity was compared. Those cases had ε∞ from VASP's finite field at one k-point, so the index and κ with our DFT code's ε∞ haven't been compared with measurements.", "properties": {"density": {"bar": "met", "least_change_taken_as_resolved": "12%"}, "Young's modulus": {"bar": "missed, with an error in a change of 21% (23% among films), against a bar of 11% and 64% for predicting no change", "least_change_taken_as_resolved": "26%"}, "refractive index": {"bar": "missed, with an error in a change of 4.1% among films, against a bar of 3.5% and 19% for predicting no change", "least_change_taken_as_resolved": "7%"}, "dielectric constant κ": {"bar": "missed, with an error in a change of 37% (45% among films), against a bar of 15% and 90% for predicting no change", "least_change_taken_as_resolved": "57%"}, "mean bond length": {"bar": "missed, with an error in a change of 2.7% among films, against a bar of 2% and 22% for predicting no change", "least_change_taken_as_resolved": "4%"}, "mean coordination number": {"bar": "missed, with an error in a change of 13% (15% among films), against a bar of 10% and 69% for predicting no change", "least_change_taken_as_resolved": "17%"}}}, "atoms_in_the_cell": {"Ga": 8, "In": 10, "O": 59, "Sn": 10, "Zn": 12}, "density_g_per_cm3": 6.044, "youngs_modulus_gpa": 93.419, "mean_coordination": 5.125, "mean_bond_length_angstrom": 2.045, "formation_energy_ev_per_atom": -1.744, "static_dielectric_constant": 12.981, "refractive_index": 2.077, "bulk_modulus_gpa": 95.933, "shear_modulus_gpa": 34.918, "electronic_dielectric_constant": 4.107, "hse06_gap_between_levels_at_gamma_ev": 2.378, "failures": [], "structure_from_the_learned_potential": {"cubic_cell_side_angstrom": 10.855, "positions_angstrom": {"Ga": [[2.409, 1.096, 3.456], [0.674, 9.171, 3.703], [8.66, 10.142, 5.543], [5.377, 3.321, 5.709], [1.954, 4.918, 9.427], [7.553, 10.173, 0.705], [6.151, 9.291, 7.157], [10.596, 4.233, 7.31]], "In": [[10.82, 7.489, 9.432], [0.365, 0.788, 6.492], [7.615, 4.022, 7.571], [5.147, 6.523, 6.86], [2.375, 3.329, 6.328], [10.363, 2.951, 2.319], [10.011, 1.698, 9.854], [9.26, 4.897, 10.286], [1.902, 10.763, 9.37], [1.451, 5.552, 1.466]], "O": [[5.484, 8.651, 5.538], [3.1, 4.303, 8.209], [0.764, 2.668, 7.514], [1.562, 2.568, 2.42], [8.306, 8.265, 5.444], [1.436, 3.926, 0.041], [1.663, 8.644, 9.392], [6.248, 6.117, 4.993], [9.276, 3.262, 8.484], [5.4, 7.239, 10.473], [7.572, 8.807, 2.016], [8.903, 3.563, 3.889], [2.188, 10.581, 7.25], [6.439, 2.078, 3.168], [5.097, 10.698, 7.707], [10.605, 6.397, 0.428], [10.51, 8.755, 2.198], [10.744, 4.974, 2.716], [9.513, 1.144, 2.818], [9.161, 0.092, 0.186], [7.313, 10.694, 4.316], [1.284, 7.197, 6.86], [2.539, 6.323, 10.566], [3.797, 1.456, 2.146], [10.727, 7.013, 4.526], [7.008, 2.496, 5.97], [6.135, 2.011, 9.04], [9.517, 3.138, 0.411], [8.057, 5.708, 8.773], [8.995, 8.309, 10.391], [6.013, 0.308, 1.046], [3.759, 9.838, 10.313], [5.084, 7.705, 3.075], [8.329, 6.602, 3.206], [9.658, 8.229, 7.884], [1.893, 1.586, 5.172], [0.228, 5.37, 8.781], [1.348, 10.613, 2.779], [6.66, 7.655, 7.82], [9.128, 5.169, 6.317], [0.87, 4.642, 5.678], [4.034, 0.05, 4.29], [6.899, 9.879, 9.788], [4.412, 3.723, 4.198], [2.624, 5.897, 3.147], [3.485, 1.488, 9.775], [1.004, 1.024, 0.051], [4.173, 2.299, 6.666], [5.658, 4.493, 7.186], [4.134, 3.598, 0.598], [10.609, 9.811, 5.264], [5.714, 5.006, 2.361], [2.189, 8.366, 4.469], [9.275, 1.116, 5.778], [3.942, 7.834, 7.953], [7.751, 10.316, 7.221], [3.586, 5.879, 5.597], [7.88, 6.115, 0.558], [10.544, 0.164, 8.519]], "Sn": [[3.617, 7.895, 9.914], [5.049, 3.105, 2.271], [1.73, 6.415, 5.041], [6.916, 7.901, 4.046], [9.536, 5.396, 4.279], [8.15, 1.731, 4.205], [5.276, 0.287, 9.917], [9.096, 7.507, 1.472], [2.537, 2.299, 0.633], [4.582, 5.818, 3.802]], "Zn": [[6.741, 1.124, 7.399], [5.57, 0.284, 3.011], [3.741, 0.423, 6.225], [3.99, 8.975, 4.228], [7.257, 7.423, 9.733], [2.336, 8.677, 7.254], [4.455, 2.99, 8.672], [10.55, 8.113, 6.209], [8.893, 9.843, 8.938], [5.986, 6.153, 0.97], [10.54, 10.751, 1.619], [8.373, 6.945, 7.139]]}}, "structure_relaxed_by_dft": {"cubic_cell_side_angstrom": 10.829, "positions_angstrom": {"Ga": [[2.42, 1.095, 3.441], [0.669, 9.136, 3.697], [8.654, 10.115, 5.538], [5.368, 3.285, 5.678], [1.942, 4.918, 9.38], [7.537, 10.145, 0.705], [6.129, 9.259, 7.141], [10.566, 4.218, 7.292]], "In": [[10.786, 7.475, 9.416], [0.382, 0.796, 6.47], [7.589, 3.983, 7.573], [5.101, 6.458, 6.89], [2.382, 3.354, 6.275], [10.346, 2.946, 2.308], [9.985, 1.698, 9.826], [9.224, 4.887, 10.284], [1.887, 10.752, 9.333], [1.459, 5.54, 1.454]], "O": [[5.488, 8.66, 5.491], [3.113, 4.35, 8.155], [0.804, 2.675, 7.502], [1.573, 2.581, 2.412], [8.298, 8.232, 5.443], [1.424, 3.913, 0.021], [1.649, 8.639, 9.369], [6.214, 6.094, 5.01], [9.259, 3.225, 8.455], [5.356, 7.198, 10.435], [7.542, 8.788, 2.037], [8.889, 3.559, 3.875], [2.185, 10.563, 7.221], [6.438, 2.086, 3.173], [5.084, 10.678, 7.7], [10.576, 6.385, 0.432], [10.48, 8.736, 2.18], [10.729, 4.971, 2.702], [9.507, 1.129, 2.81], [9.136, 0.099, 0.159], [7.307, 10.67, 4.301], [1.271, 7.156, 6.857], [2.516, 6.323, 10.537], [3.797, 1.45, 2.106], [10.711, 7.026, 4.495], [7.007, 2.482, 5.956], [6.151, 2.025, 9.028], [9.469, 3.123, 0.418], [8.002, 5.666, 8.777], [8.951, 8.29, 10.383], [6.012, 0.349, 1.043], [3.746, 9.833, 10.306], [5.075, 7.653, 3.055], [8.31, 6.577, 3.221], [9.615, 8.193, 7.876], [1.875, 1.612, 5.141], [0.201, 5.362, 8.759], [1.373, 10.569, 2.765], [6.624, 7.612, 7.795], [9.086, 5.148, 6.307], [0.827, 4.633, 5.628], [4.034, 0.066, 4.273], [6.852, 9.827, 9.768], [4.373, 3.681, 4.173], [2.622, 5.895, 3.142], [3.475, 1.512, 9.727], [0.998, 1.028, 0.055], [4.155, 2.287, 6.655], [5.636, 4.448, 7.18], [4.127, 3.62, 0.587], [10.595, 9.789, 5.26], [5.72, 4.973, 2.371], [2.202, 8.353, 4.491], [9.267, 1.129, 5.774], [3.932, 7.836, 7.925], [7.74, 10.284, 7.213], [3.56, 5.807, 5.601], [7.845, 6.09, 0.586], [10.534, 0.167, 8.487]], "Sn": [[3.589, 7.897, 9.889], [5.051, 3.081, 2.243], [1.726, 6.403, 5.03], [6.9, 7.875, 4.046], [9.538, 5.381, 4.28], [8.153, 1.733, 4.197], [5.261, 0.305, 9.895], [9.067, 7.478, 1.482], [2.536, 2.304, 0.617], [4.57, 5.778, 3.803]], "Zn": [[6.739, 1.117, 7.382], [5.602, 0.267, 3.03], [3.743, 0.417, 6.215], [3.989, 8.961, 4.192], [7.214, 7.411, 9.712], [2.317, 8.661, 7.209], [4.457, 3.013, 8.629], [10.503, 8.084, 6.204], [8.875, 9.821, 8.925], [5.952, 6.159, 0.994], [10.539, 10.723, 1.594], [8.337, 6.903, 7.137]]}}, "run_times": ["r²SCAN response to a field in our DFT code, 4 runs (99 to 103 atoms): 27 to 38 s each on one H100."]}